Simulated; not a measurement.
{"film": "amorphous In–Ga–Zn oxide (In:Ga:Zn = 2:1:3)", "defect": "one H in an oxygen vacancy", "method": "Plane-wave PAW DFT in VASP 6.6.1, with the potentials In_d, Ga_d_GW, Zn, O and H, at 450 eV, in a periodic amorphous cell of about 72 metal atoms, made self-consistent at the one k-point (¼, ¼, ¼). Each run begins with a rough one in PBEsol, which in a charged cell gives a BRMIX warning, as it starts from neutral atoms. Every run is a single point at a structure that r²SCAN relaxed in our DFT code, in a cell that a learned potential had quenched. A defect's structure is a minimum from a search about one site. It needn't be the lowest there, nor its charge the stable one. The cell has one defect for about 100 O, and a uniform background cancels any charge. Its O are matched to the perfect film's by the least movement, which also names any vacant site, and a distance from the defect is from the nearest of that site and its H. r²SCAN and LAK are meta-GGAs, and HSE06 is a screened hybrid. A shift is a core electron's binding energy, as XPS sees it, less its element's mean in the perfect cell. An initial-state shift has no hole, and is that of the depth of r²SCAN's 1s level, for the metals too. A shift with the hole comes from the cost in total energy of taking an electron from one atom's O 1s, In 3d, Ga 2p or Zn 2p shell and out of the cell, while the valence electrons relax, without spin, and the atoms and the other core electrons are held. That cost less the 1s level's depth is set against its mean over eight O, or two atoms of that metal, drawn at random from the perfect cell, and the difference is added to the initial-state shift. A defect's cell is aligned with the perfect one on the levels of the half of the atoms that lie furthest from the defect. The atoms described are any hydroxyl's O, the nearest metal to any H on metal and, where electrons are trapped, the nearby metal or pair of metals whose spheres gain most s electrons in r²SCAN. Beside an H, those must also match the metals that hold the electrons in our DFT code. If that leaves no O or no metal, the most changed one is added, which is that within 4 Å whose 1s level the defect moves most, up or down. In, Ga and Zn count as bonded to O within 2.65, 2.35 and 2.5 Å, and to H within 2.45, 2.2 and 2.25, and H to O within 1.3.", "film's_making": "The film is modelled by 7 cubic, periodic and stoichiometric cells of 162 atoms, with no surface and no hydrogen of their own. A learned potential cooled each from a melt, at 10 K/ps from 1,900 to 700 K, at no pressure. 3 more of this film's cells were dropped for beginning to crystallise. r²SCAN relaxed the cells to zero pressure, though a cube keeps a shear stress of about 1 GPa, and aged them: it put a vacancy (neutral, and +2) or a proton at each O, or a hydride beside each metal atom, relaxed, undid that and relaxed again, and kept any form that was over 0.04 eV lower with no O–O or metal–metal bond. A wider search can still find lower ones. A sputtered or ALD film isn't made so, and its structure may differ.", "known_errors": "An initial-state shift can have the wrong sign beside a defect: in our first 450 or so defects, r²SCAN's hole added 0.4 to 1.0 eV at a hydroxyl, and took 0.3 to 1.0 eV from a metal with trapped electrons, 0.2 ± 0.1 from a hydride's metal and 0.1 ± 0.2 from an O beside a vacancy. Beside a charged defect that was alone, with no free carriers, the shifts would be roughly 0.2 eV higher for each positive charge and lower for each negative one, which can be 100% of them, and that isn't added. The few drawn atoms leave the zero of the shifts with a hole unsure by about 0.04 eV, or 8% of a shift of 0.5 eV. In five defects' cells, a cutoff of 600 eV or four k-points moved r²SCAN's shifts by at most 0.01 eV, or 2% of their mean size. Between gases, such shifts were within about 5% of those of PySCF with all electrons, though each metal had only two or three gases. No larger cell was tried, and no second code has repeated a film.", "lab_check": "Against hydroxyls' measured O 1s shifts in eight crystalline hydroxides and oxyhydroxides, r²SCAN's were 14% (0.16 eV) off on average, mostly too small, which passes our bar of 25%. LAK's and HSE06's were 12% off. In amorphous InGaZnO₄, ZnGa₂O₄ and ZnAl₂O₄, seven separations of O 1s from a metal's line, less the same in that metal's own oxide, were 92% (0.23 eV) off in r²SCAN, which misses that bar, though the sources themselves scatter by 0.1 to 0.3 eV. The shifts of metal–metal bonds in GaSe and InSe had the right sign and were 33% too small, but are too few for a test. No shift at a vacancy or a hydride was checked.", "series": "XPS shifts: single H atoms in oxygen vacancies in amorphous In–Ga–Zn oxide (In:Ga:Zn = 2:1:3)", "cell": {"name": "cell 7, site 161", "atoms_with_no_defect": "In24 Ga12 Zn36 O90", "side_Å": 12.76, "film's_density_g/cm³": 6.06}, "charge": "−1", "hydrogen_is": "H on metal", "metals_about_the_vacant_site_in_the_perfect_film": "In2Zn2", "atoms_within_4_Å_of_the_defect_or_described_below,_by_their_numbers_in_this_cell,_xyz_in_Å": "the vacant site: -0.22 -0.41 0.23; H 161: 0.00 0.00 0.00; In 11: 0.43 -0.03 -1.85; In 9: -0.66 1.82 0.49; Zn 56: 0.24 -1.89 2.07; O 96: 0.02 2.19 -1.60; O 138: 2.42 0.91 -0.85; Zn 61: 2.35 0.81 1.19; O 150: -2.52 1.23 -0.47; Ga 24: -1.40 -0.23 2.83; O 121: 1.19 -2.01 -1.78; O 133: 1.31 2.55 1.07; O 93: -1.02 1.53 2.46; Zn 63: -3.29 -0.58 0.09; O 94: -1.41 -0.81 -2.63; O 117: 2.21 -0.99 2.10; O 100: 0.55 -3.52 0.96; O 120: -2.97 -0.89 1.99; O 75: -2.78 -2.59 -0.33; Zn 44: -2.00 -2.56 -2.13; Zn 57: 1.94 -3.27 -0.52; Zn 60: -1.37 -3.90 0.47; In 12: 1.83 3.11 -1.04; O 111: 1.35 0.40 -3.69", "about_this_form": ["A wider search in r²SCAN has since found a lower form at this site and charge.", "In r²SCAN this form's highest filled level lies over the conduction edge or within 0.3 eV of it, so in a larger cell the band may take its electrons.", "Its H is bonded as at charge +1, and metals nearby trap the two further electrons. Except in Ga-rich films with no In, such forms nearly always lie over their site's form at +1 in HSE06, even with the Fermi level at the conduction edge."], "atoms": [{"line": "O 1s of atom 94", "is": "the most changed O within 4 Å", "neighbours_(and_how_many_O_each_metal_has)": "Zn at 1.89 Å (4 O), Zn at 1.92 Å (4 O), In at 2.15 Å (5 O)", "from_the_defect_Å": 3.09, "in_the_perfect_film": "Zn at 1.92 Å (4 O), Zn at 1.95 Å (4 O), In at 2.23 Å (6 O), Zn at 2.37 Å (5 O)", "moved_from_there_Å": 0.25, "initial-state_shift_in_r²SCAN_eV": -0.41, "of_which_the_change_from_the_perfect_film_eV": -0.27, "shift_with_the_hole_eV": {"r²SCAN": -0.49, "LAK": -0.47, "HSE06": -0.51}}, {"line": "In 3d of atom 11", "is": "the nearest metal to an H on metal", "neighbours": "O at 2.10, 2.11, 2.15, 2.27 and 2.41 Å; H at 1.90 Å; nearest metal In at 3.17 Å", "from_the_defect_Å": 1.9, "in_the_perfect_film": "O at 2.09, 2.12, 2.17, 2.23, 2.26 and 2.35 Å; nearest metal In at 3.21 Å", "moved_from_there_Å": 0.14, "initial-state_shift_in_r²SCAN_eV": -0.18, "of_which_the_change_from_the_perfect_film_eV": 0.12, "shift_with_the_hole_eV": {"r²SCAN": -0.34, "LAK": -0.35, "HSE06": -0.34}}, {"line": "Zn 2p of atom 56", "is": "a metal with a share of the trapped electrons", "neighbours": "O at 2.00, 2.06 and 2.16 Å; nearest metal Ga at 2.45 Å", "from_the_defect_Å": 2.4, "in_the_perfect_film": "O at 1.98, 2.03, 2.04 and 2.09 Å; nearest metal Zn at 3.07 Å", "moved_from_there_Å": 0.45, "s_electrons_gained_in_r²SCAN": 0.13, "initial-state_shift_in_r²SCAN_eV": 0.76, "of_which_the_change_from_the_perfect_film_eV": 0.44, "shift_with_the_hole_eV": {"r²SCAN": 0.02, "LAK": -0.01, "HSE06": -0.06}}, {"line": "Ga 2p of atom 24", "is": "a metal with a share of the trapped electrons", "neighbours": "O at 1.84, 1.87 and 1.90 Å; nearest metal Zn at 2.45 Å", "from_the_defect_Å": 2.87, "in_the_perfect_film": "O at 1.82, 1.83, 1.87 and 1.88 Å; nearest metal Zn at 3.15 Å", "moved_from_there_Å": 1.37, "s_electrons_gained_in_r²SCAN": 0.1, "initial-state_shift_in_r²SCAN_eV": -0.27, "of_which_the_change_from_the_perfect_film_eV": -0.17, "shift_with_the_hole_eV": {"r²SCAN": -0.89, "LAK": -0.99, "HSE06": -1.02}}], "other_atoms_within_4_Å": {"columns": "the atom (and its neighbours), its distance from the defect in Å, its initial-state shift in r²SCAN, and the change in that from the perfect film, in eV", "rows": ["In 9 (5 O and 1 H, was 6 O) 2.00 -0.23 0.14", "O 96 (In4) 2.71 0.10 -0.06", "O 138 (In2GaZn) 2.72 0.11 0.03", "Zn 61 (4 O) 2.76 0.35 0.13", "O 150 (In3Zn) 2.84 -0.17 -0.01", "O 121 (InGaZn) 2.92 -0.26 0.07", "O 133 (In3Zn) 3.06 -0.06 -0.01", "O 93 (In2Ga) 3.06 -0.26 -0.06", "Zn 63 (4 O, was 5 O) 3.08 0.42 0.41", "O 117 (InGaZn2) 3.12 0.77 -0.01", "O 100 (Zn4) 3.28 0.52 0.18", "O 120 (Ga2Zn) 3.30 -0.04 -0.22", "O 75 (Zn4) 3.40 0.52 0.06", "Zn 44 (4 O) 3.65 0.27 0.04", "Zn 57 (4 O) 3.66 0.06 0.06", "Zn 60 (4 O) 3.68 0.14 0.22", "In 12 (6 O) 3.75 0.34 0.03", "O 111 (InGaZn) 3.95 0.07 0.02"]}, "initial-state_shifts_in_r²SCAN_of_the_cell's_89_O": {"mean_change_from_the_perfect_film_of_the_12_within_4_Å_eV": -0.02, "greatest_eV": {"here": 0.89, "at_the_same_sites_in_the_perfect_film": 0.88}, "number_over_+0.8_eV": {"here": 1, "at_the_same_sites_in_the_perfect_film": 1}}, "rough_addition_to_the_shifts_beside_the_defect_if_it_were_alone,_with_no_background_or_free_carriers,_as_a_point_charge_in_the_film's_calculated_static_permittivity_eV": -0.18, "mean_seconds_for_one_hole_on_16_vCPUs,_with_the_last_two_starting_from_r²SCAN's_orbitals": {"the start in PBEsol": 247, "r²SCAN": 415, "LAK": 494, "HSE06": 2702}, "run_times": ["r²SCAN ground state, with core levels and field gradients, in VASP, 2 runs (162 atoms): 465 to 491 s each on 16 vCPUs (Intel Xeon).", "single points with a core hole in r²SCAN, then LAK, then HSE06, in VASP, 4 runs (162 atoms): 2,797 to 4,702 s each on 16 vCPUs (AMD EPYC).", "LAK ground state, with core levels and field gradients, in VASP (162 atoms): 404 s on 16 vCPUs (AMD EPYC).", "HSE06 ground state, with core levels and field gradients, in VASP (162 atoms): 3,132 s on 16 vCPUs (AMD EPYC)."]}